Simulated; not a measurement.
{"formula": "GeSi", "space_group": "P6_3mc", "property": "refractive index and optical absorption", "method": {"name": "r²SCAN by independent particles, moved to HSE06's gap, without excitons, local fields, phonons or spin–orbit coupling", "program": "dft", "known_error": "In our tests on 54 crystals with direct gaps over 1.2 eV, it missed the refractive index measured below the gap by 3% on average, while Abbe numbers were about a quarter too high, and absorption near the edge was often only half the measured."}, "caution": "Some of these results are doubtful; see the notes after them.", "values": {"refractive_index_at_long_wavelengths": 3.45, "electronic_permittivity": 11.9, "refractive_index_at_589_nm": 4.0, "refractive_index_at_589_nm_by_polarisation": {"across c": 3.93, "along c": 4.15}, "birefringence_at_long_wavelengths": 0.116, "birefringence_at_589_nm": 0.224, "abbe_number": null, "onset_of_direct_absorption_at_1_per_μm_eV": 2.34, "onset_above_band_gap_eV": 1.37, "onset_of_direct_absorption_at_10_per_μm_eV": 2.75, "direct_absorption_at_589_nm_per_μm": 0.13, "efficiency_of_an_ideal_solar_cell_0.5_μm_thick_by_direct_absorption_percent": 5.6}, "structure": {"cell": {"a": 3.905, "c": 6.454}, "sites": [["Ge", "2b", "1/3", "2/3", 0], ["Si", "2b", "1/3", "2/3", 0.374]], "relaxed_in": "r²SCAN", "starting_structure": "a calculated one from the Materials Project"}, "ground_state": {"method": "r²SCAN", "program": "dft", "energy_above_hull_meV_per_atom": 28, "magnetic_order": "none"}, "notes_on_the_results": {"notes": ["Every transition is moved up by 0.31 eV, which makes the least direct gap 1.10 eV, as in HSE06. The band gap in HSE06 is 0.97 eV, and without phonons nothing is absorbed between the two.", "The transition across r²SCAN's least direct gap, at Γ, is forbidden or nearly so: its Kane energy 2|p|²/m is under 0.01 eV. The first transition at that point whose mean Kane energy is 1 eV or more lies 1.14 eV higher.", "Direct absorption that is under 1 per μm, but can still matter in a thick piece, begins at the least direct gap of 1.10 eV.", "Some polarisation reaches 1 per μm at 2.31 eV, and at 2.43 eV all of them do, a spread of 0.13 eV. By axis, it is first reached at 2.31 eV across c and 2.43 eV along c.", "Up to 8 eV, the mean ε₂, smoothed, has a peak of 37 at 4.2 eV.", "Light of 589 nm lies above the direct gap, so the index there is the real part of a complex one, which we haven't tested and which can change fast with the wavelength. The mean index rises by 0.6547 from 656 to 486 nm, for an Abbe number of 4.6, which doesn't count, since the crystal absorbs at or near those wavelengths.", "Sunlight (AM1.5G) offers 49.8 mA/cm² above the band gap of 0.97 eV, of which a film 500 nm thick on a mirror, with no reflection at its front, absorbs 9.6 by direct transitions. With only the radiative loss of a perfect absorber with that gap, a film's efficiency would be 5.6%.", "Spin–orbit coupling, which is left out, narrows the band gap by 0.06 eV, and may move the onsets by as much.", "The onsets share the error of HSE06's gap. In our tests on 27 semiconductors to which it gave under 1 eV, HSE06 missed the measured gap by 0.2 eV on average.", "The remaining notes are on the crystal's structure and ground state.", "Another structure of this formula, one from the Materials Project in space group P2_1, lies 19 meV per atom below the crystal.", "At its size, the gap in r²SCAN is typically 20 to 40% too narrow, by our tests, and can be under half the real one."]}, "run_times": {"this_property": ["HSE06 single point with band energies (4 atoms, 245 k-points, bands at 3 k-points): 13 s on 16 vCPUs (AMD EPYC).", "r²SCAN single point with independent-particle optics, 2 runs (4 atoms, 486 k-points): 6 s (1 k-point for the optics, 7 empty bands) and 36 s (17 empty bands) on 4 vCPUs (AMD EPYC).", "Together these used 6.3 vCPU-minutes."]}}